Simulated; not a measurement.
{"formula": "Ag5Au6In", "space_group": "Immm", "property": "electric field gradients and quadrupole couplings", "method": {"name": "r²SCAN", "program": "dft", "known_error": "These runs use's own PAW data, which differ from the ground state's."}, "notes": ["The gradients are for atoms at rest. Vzz is the tensor's principal value of largest size. A coupling is the size of eQVzz/h, for the isotope's tabulated quadrupole moment Q (Stone, IAEA, INDC(NDS)-0833, 2021). A site's number counts its element's sites in the structure's order.", "Spin–orbit coupling is left out, which can move the gradients at and beside Au and In. In our tests it moved some heavy elements' by next to nothing, and Bi's in Bi₂Se₃ by over half."], "caution": "Some of these results are doubtful; see the notes after them.", "structure": {"cell": {"a": 4.142, "b": 8.253, "c": 12.426}, "sites": [["Ag", "2a", 0, 0, 0], ["Ag", "4i", 0, 0, 0.328], ["Ag", "4j", 0.5, 0, 0.1637], ["Au", "4h", 0, 0.2486, 0.5], ["Au", "8l", 0, 0.2514, 0.1672], ["In", "2d", 0.5, 0, 0.5]], "relaxed_in": "r²SCAN", "starting_structure": "a calculated one from the Alexandria database"}, "values": {"sites": {"Ag1": {"Vzz_1e21_V_per_m2": null}, "Ag2": {"Vzz_1e21_V_per_m2": -3.4, "asymmetry": 0.18}, "Ag3": {"Vzz_1e21_V_per_m2": -1.84, "asymmetry": 0.18}, "Au1": {"Vzz_1e21_V_per_m2": 6.54, "asymmetry": 0.89, "Vzz_axis": "along b", "isotope": "197Au", "quadrupole_coupling_size_MHz": 86.5, "highest_NQR_line_MHz": 48.6}, "Au2": {"Vzz_1e21_V_per_m2": 4.97, "asymmetry": 0.53, "Vzz_axis": "at 35° to its shortest bond (to Ag)", "isotope": "197Au", "quadrupole_coupling_size_MHz": 65.8, "highest_NQR_line_MHz": 34.4}, "In": {"Vzz_1e21_V_per_m2": 2.16, "asymmetry": 0.89, "isotope": "115In", "quadrupole_coupling_size_MHz": 40.4, "highest_NQR_line_MHz": 6.27}}}, "ground_state": {"method": "r²SCAN", "program": "dft", "energy_above_hull_meV_per_atom": 13, "magnetic_order": "none"}, "notes_on_the_results": {"notes": ["In 10²¹ V/m², Vzz comes out as −1.33 (asymmetry 0.52) at Ag1. That isn't given as a value, since it changes much with the k-points.", "At Au1, a coarser mesh of k-points changes the gradient by 16%.", "At Au2, a coarser mesh of k-points changes the gradient by 8%.", "By Löwdin's projections in the DFT code, Au1's d orbitals hold 9.76 electrons, and dxy + dx²−y² − (dxz + dyz)/2 − dz² is 0.00, with z along the axis of Vzz; Au2's d orbitals hold 9.77 electrons, and dxy + dx²−y² − (dxz + dyz)/2 − dz² is 0.00, with z along the axis of Vzz. These counts move charge from anions to cations, so they compare only between sites with like neighbours, and to about 0.03 electron. A positive imbalance makes Vzz more positive, but uneven p orbitals, which aren't counted, often outweigh it.", "The gradient at Au1 and Au2 is less sure than the known error says. Those of linear gold(I) were 11 to 38% too small, and those of square-planar gold(III) up to 1.9 mm/s off, most of all where the measured one is near zero.", "At Ag2, Ag3 and In, a coarser mesh of k-points may change the gradient by up to a quarter, or by 0.04 × 10²¹ V/m² where it is small.", "Where the asymmetry is near 1, Vzz's sign and axis say little."]}, "run_times": {"this_property": ["r²SCAN single point with electric field gradients (12 atoms, 864 k-points): 2.8 min on 4 vCPUs (Intel Xeon).", "r²SCAN single point with electric field gradients on a coarser k-mesh as a check (12 atoms, 400 k-points): 51 s on 4 vCPUs (Intel Xeon).", "r²SCAN single point (12 atoms, 400 k-points): 37 s on 4 vCPUs (AMD EPYC).", "Together these used 17 vCPU-minutes."]}}